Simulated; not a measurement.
{"material": "amorphous SiO₂/largely crystalline HfO₂ with an oxide layer of Cs", "family": "dipole layers between amorphous silica and largely crystalline hafnia", "design": {"dopant": "Cs", "codopant": null, "share": 50}, "added_cations_1e14_per_cm2": {"Cs": 7.26}, "method": "Learned potentials made this structure. NEP89 quenched the two films, and PET-MAD relaxed them, and then, with every mass set to 25 u, melted the middle of the stack at 5000 K, held it at 3200 K for 4.5 ps, cooled it to 1400 K in 9 ps and then to 100 K, and relaxed it. r²SCAN at 500 eV (PAW, Γ point, dipole correction) then relaxed it for up to 12 steps, towards 0.12 eV/Å. Atoms tagged 0 stayed where the potentials put them, and those tagged 2 moved as one body. The undoped stacks' and crystalline oxides' values were calculated beforehand in the DFT code, with the same PAW files. A threshold shift is the vacuum step of a blank, which is the same stack with a layer of HfO₂, less this stack's.", "check_against_measurements": "This method missed its check: for six elements, differences between mean shifts were 0.32 V off, where 0.25 was allowed and predicting no change gives 0.44. That supports a large change's direction, and not its size. The other quantities are unchecked. No measured shift was compared for Cs.", "limits": "There is no silicon channel, gate metal or fixed charge, and the layer was put at the interface by hand. The potentials have no explicit long-range electrostatics. PET-MAD's energies favour large dipoles more than r²SCAN's do, so it probably exaggerates differences between layers. The slab's free faces can set its gap. The melt's height is fixed by an assumed volume for each oxide, which the added thickness mostly repeats.", "note": "This is one small glass. Its step scatters from glass to glass by 0.6 to 1.2 V, depending on the layer, so only the mean of many is a prediction. A state's shares are as the DFT code divides it among the atoms, and another division would give other shares.", "zero_of_the_shifts": "The blank only adds HfO₂ to HfO₂, which should shift nothing, yet its vacuum step lies 0.26 ± 0.05 V from that of the stack with no layer, for an unknown cause. So the zero of these shifts is unsure by about that much, and those from the blank were mostly more negative than the measured ones.", "threshold_shift_of_all_cells_V": {"mean": -2.41, "standard_error": 0.131, "cells": 118, "mean_from_the_stack_with_no_layer": -2.133}, "r2SCAN": {"vacuum_step_hafnia_less_silica_eV": -0.329, "slab_gap_eV": 3.329, "highest_filled_state_shares": {"O": 0.94, "Si": 0.04, "Hf": 0.0, "Cs": 0.02}, "lowest_empty_state_shares": {"O": 0.44, "Si": 0.02, "Hf": 0.16, "Cs": 0.38}, "threshold_shift_V": -1.311, "largest_force_left_eV_per_angstrom": 0.109, "dopants": {"Cs": {"effective_coordination_number": 4.55, "oxygen_bond_angstrom": 3.006, "share_of_its_oxygens_on_Si": 0.75, "share_of_its_oxygens_on_Hf": 0.25}}, "Si_O_Si_bridges": 45, "oxygens_on_one_Si": 6, "O_O_bonds": 0}, "HSE06_on_that_structure": {"vacuum_step_hafnia_less_silica_eV": -0.375, "slab_gap_eV": 4.205}, "structure_from_the_learned_potentials": {"cell_angstrom": [10.5, 10.5, 30.0], "elements": "O O Si O Si O Si O O O O Si O Si O O Si O O O O O O Si O O O O Si O O O Si Si Si O O Si O O Si O Si O O Si Si O O Si O Si Si O Si Si O O O O O O O O O O O Si O O Si Si O O Hf Hf O O O Hf Hf O O O O Hf Hf O Hf O Hf Hf O O O O O O O Hf Hf O O O O O O O O O Hf Hf O O O Hf Hf O O Hf O Hf O O O O Hf O Hf Hf O Hf Hf O O O O O Hf O Hf O O O Cs Cs O Cs O Cs O Cs Cs Cs O Cs", "tags": "000011001110110101010000001100001000010110110011101011110100011001001010111221221112122122212111212211112111122112121222212221112221122212121221111111111111", "positions_angstrom": [[2.664, 7.051, 7.227], [5.564, 3.476, 7.699], [6.219, 0.589, 6.729], [2.446, 10.055, 8.639], [5.328, 3.711, 11.593], [5.365, 7.81, 11.807], [6.163, 3.412, 6.198], [1.375, 8.033, 5.194], [8.446, 0.946, 12.645], [6.676, 6.613, 9.768], [8.736, 9.159, 11.29], [8.824, 4.387, 7.016], [4.728, 3.271, 10.092], [8.316, 3.761, 12.706], [7.292, 1.156, 7.841], [9.761, 6.659, 14.61], [5.41, 6.345, 5.705], [4.08, 6.99, 9.644], [6.736, 7.254, 5.395], [9.621, 10.385, 8.913], [0.376, 8.959, 7.446], [8.032, 5.595, 7.696], [9.531, 3.603, 8.256], [0.558, 3.048, 8.278], [3.46, 4.846, 8.277], [6.916, 9.828, 5.994], [6.938, 3.43, 11.815], [7.165, 0.237, 10.215], [0.179, 8.973, 5.848], [4.008, 6.889, 5.011], [3.392, 2.081, 8.299], [5.607, 4.732, 5.381], [9.027, 6.737, 13.219], [7.649, 8.38, 6.186], [3.836, 6.4, 8.154], [9.908, 4.815, 5.876], [5.872, 1.86, 5.732], [7.731, 10.398, 11.729], [5.21, 6.528, 7.303], [0.668, 8.724, 10.112], [10.288, 2.189, 10.939], [7.77, 8.082, 7.797], [5.354, 6.689, 10.682], [9.233, 7.029, 9.657], [9.162, 8.438, 5.549], [3.307, 0.58, 7.676], [7.909, 6.804, 8.757], [10.174, 7.294, 12.11], [8.444, 5.395, 12.538], [0.934, 4.253, 5.77], [5.076, 5.336, 11.484], [4.21, 3.451, 8.562], [8.264, 0.818, 9.155], [7.672, 7.68, 13.318], [0.663, 9.732, 8.819], [6.175, 8.344, 13.156], [0.987, 2.714, 5.149], [4.426, 3.057, 12.703], [1.383, 4.032, 7.3], [1.86, 5.415, 5.137], [4.829, 0.07, 7.425], [0.901, 3.001, 9.844], [9.791, 3.321, 12.019], [2.594, 0.757, 6.221], [7.766, 3.491, 6.217], [8.221, 3.433, 14.265], [0.278, 0.039, 5.341], [2.464, 6.873, 5.607], [5.342, 8.285, 14.489], [0.528, 1.597, 7.53], [9.786, 8.094, 10.751], [1.073, 1.298, 6.0], [4.841, 5.217, 19.341], [2.055, 8.698, 19.249], [8.748, 5.16, 20.818], [2.451, 8.696, 24.569], [0.98, 8.699, 23.175], [2.366, 3.454, 20.87], [8.951, 8.707, 22.968], [2.453, 1.694, 24.568], [8.712, 8.702, 20.828], [7.295, 1.716, 19.238], [7.59, 10.464, 21.102], [1.305, 10.447, 24.989], [10.053, 1.542, 19.321], [2.452, 5.192, 24.566], [10.369, 3.445, 23.453], [0.675, 3.366, 17.409], [7.706, 5.198, 24.553], [3.75, 6.945, 24.938], [5.115, 6.946, 23.463], [3.399, 1.702, 20.796], [3.749, 10.445, 24.944], [7.282, 5.191, 19.257], [10.083, 8.706, 19.337], [7.265, 8.693, 19.285], [8.952, 1.696, 22.971], [4.848, 1.685, 19.358], [0.984, 5.195, 23.17], [5.113, 10.446, 23.465], [3.406, 5.192, 20.792], [4.818, 8.695, 19.302], [2.332, 10.412, 21.178], [2.061, 5.364, 19.207], [3.697, 8.7, 22.983], [7.547, 3.444, 21.113], [10.1, 6.97, 21.327], [4.848, 3.454, 21.314], [2.058, 1.521, 19.242], [6.227, 8.697, 23.169], [5.116, 3.445, 23.462], [0.858, 3.484, 19.26], [10.063, 3.44, 21.202], [6.229, 1.694, 23.176], [10.067, 5.325, 19.326], [10.37, 6.946, 23.451], [3.455, 8.695, 20.84], [9.002, 6.95, 24.921], [6.559, 10.444, 24.987], [7.704, 8.698, 24.554], [8.955, 5.198, 22.968], [6.143, 6.938, 19.767], [1.305, 3.446, 24.989], [9.0, 10.449, 24.931], [3.701, 1.693, 22.982], [10.097, 10.431, 21.338], [0.879, 10.433, 19.764], [2.327, 6.97, 21.15], [7.707, 1.695, 24.559], [10.367, 10.449, 23.456], [3.749, 3.442, 24.938], [6.127, 10.459, 19.748], [8.749, 1.729, 20.823], [6.229, 5.198, 23.168], [6.56, 3.45, 24.984], [1.308, 6.944, 24.984], [4.862, 6.976, 21.309], [9.0, 3.448, 24.924], [0.86, 6.961, 19.741], [3.701, 5.192, 22.982], [6.096, 3.446, 19.752], [0.983, 1.697, 23.174], [6.561, 6.948, 24.982], [4.865, 10.414, 21.304], [0.094, 10.01, 13.684], [9.076, 1.791, 16.619], [8.964, 2.006, 9.986], [6.031, 1.562, 14.434], [6.44, 9.866, 12.594], [3.537, 8.388, 16.617], [0.68, 0.989, 11.423], [7.273, 5.822, 15.846], [1.876, 5.35, 11.246], [3.618, 0.496, 11.314], [7.598, 6.936, 21.123], [0.888, 4.324, 14.83]]}, "structure_after_r2SCAN": {"cell_angstrom": [10.5, 10.5, 30.0], "elements": "O O Si O Si O Si O O O O Si O Si O O Si O O O O O O Si O O O O Si O O O Si Si Si O O Si O O Si O Si O O Si Si O O Si O Si Si O Si Si O O O O O O O O O O O Si O O Si Si O O Hf Hf O O O Hf Hf O O O O Hf Hf O Hf O Hf Hf O O O O O O O Hf Hf O O O O O O O O O Hf Hf O O O Hf Hf O O Hf O Hf O O O O Hf O Hf Hf O Hf Hf O O O O O Hf O Hf O O O Cs Cs O Cs O Cs O Cs Cs Cs O Cs", "tags": "000011001110110101010000001100001000010110110011101011110100011001001010111221221112122122212111212211112111122112121222212221112221122212121221111111111111", "positions_angstrom": [[2.664, 7.051, 7.227], [5.564, 3.476, 7.699], [6.219, 0.589, 6.729], [2.446, 10.055, 8.639], [5.309, 3.715, 11.58], [5.475, 7.835, 11.784], [6.163, 3.412, 6.198], [1.375, 8.033, 5.194], [8.7, 0.802, 12.585], [6.717, 6.593, 9.768], [8.669, 9.006, 11.206], [8.824, 4.387, 7.016], [4.726, 3.274, 10.085], [8.272, 3.684, 12.695], [7.292, 1.156, 7.841], [9.924, 6.522, 14.532], [5.41, 6.345, 5.705], [4.114, 6.991, 9.645], [6.736, 7.254, 5.395], [9.618, 10.368, 8.915], [0.376, 8.959, 7.446], [8.032, 5.595, 7.696], [9.531, 3.603, 8.256], [0.558, 3.048, 8.278], [3.46, 4.846, 8.277], [6.916, 9.828, 5.994], [6.9, 3.353, 11.792], [7.198, 0.237, 10.253], [0.179, 8.973, 5.848], [4.008, 6.889, 5.011], [3.392, 2.081, 8.299], [5.607, 4.732, 5.381], [9.04, 6.654, 13.235], [7.649, 8.38, 6.186], [3.836, 6.4, 8.154], [9.908, 4.815, 5.876], [5.872, 1.86, 5.732], [7.826, 10.323, 11.735], [5.21, 6.528, 7.303], [0.664, 8.7, 10.12], [10.299, 2.176, 10.914], [7.77, 8.082, 7.797], [5.399, 6.694, 10.679], [9.299, 6.954, 9.581], [9.162, 8.438, 5.549], [3.307, 0.58, 7.676], [7.93, 6.797, 8.744], [10.153, 7.183, 12.063], [8.372, 5.325, 12.601], [0.934, 4.253, 5.77], [5.113, 5.345, 11.488], [4.21, 3.451, 8.562], [8.268, 0.806, 9.156], [7.729, 7.649, 13.41], [0.661, 9.721, 8.83], [6.24, 8.335, 13.186], [0.987, 2.714, 5.149], [4.348, 3.091, 12.662], [1.383, 4.032, 7.3], [1.86, 5.415, 5.137], [4.829, 0.07, 7.425], [0.894, 3.04, 9.841], [9.763, 3.286, 12.003], [2.594, 0.757, 6.221], [7.766, 3.491, 6.217], [8.155, 3.242, 14.216], [0.278, 0.039, 5.341], [2.464, 6.873, 5.607], [5.289, 8.31, 14.436], [0.528, 1.597, 7.53], [9.79, 7.999, 10.713], [1.073, 1.298, 6.0], [4.357, 4.519, 18.891], [1.58, 8.001, 18.799], [8.262, 4.466, 20.375], [1.952, 7.999, 24.116], [0.481, 8.002, 22.723], [1.881, 2.752, 20.436], [8.452, 8.01, 22.516], [1.954, 0.997, 24.116], [8.224, 8.001, 20.376], [6.816, 1.02, 18.779], [7.097, 9.764, 20.639], [0.806, 9.75, 24.537], [9.58, 0.852, 18.877], [1.953, 4.495, 24.114], [9.869, 2.748, 23.001], [0.206, 2.694, 16.986], [7.206, 4.5, 24.1], [3.251, 6.248, 24.486], [4.616, 6.249, 23.011], [2.926, 1.004, 20.344], [3.25, 9.748, 24.491], [6.799, 4.489, 18.836], [9.6, 8.002, 18.891], [6.792, 7.978, 18.837], [8.452, 0.999, 22.518], [4.367, 0.997, 18.9], [0.484, 4.498, 22.718], [4.614, 9.749, 23.013], [2.921, 4.496, 20.341], [4.344, 7.988, 18.86], [1.842, 9.718, 20.725], [1.572, 4.655, 18.771], [3.198, 8.003, 22.53], [7.062, 2.738, 20.671], [9.609, 6.271, 20.876], [4.359, 2.752, 20.86], [1.576, 0.839, 18.799], [5.728, 8.0, 22.717], [4.617, 2.748, 23.01], [0.38, 2.758, 18.847], [9.575, 2.753, 20.744], [5.73, 0.997, 22.724], [9.564, 4.653, 18.863], [9.871, 6.249, 22.999], [2.972, 8.0, 20.386], [8.503, 6.252, 24.469], [6.06, 9.747, 24.535], [7.205, 8.0, 24.102], [8.456, 4.501, 22.516], [5.651, 6.241, 19.337], [0.806, 2.749, 24.537], [8.501, 9.752, 24.479], [3.202, 0.996, 22.53], [9.605, 9.73, 20.879], [0.402, 9.73, 19.317], [1.837, 6.275, 20.705], [7.208, 0.998, 24.106], [9.868, 9.752, 23.003], [3.25, 2.745, 24.486], [5.646, 9.757, 19.281], [8.256, 1.024, 20.364], [5.73, 4.5, 22.716], [6.061, 2.753, 24.532], [0.808, 6.246, 24.532], [4.362, 6.274, 20.862], [8.501, 2.751, 24.472], [0.385, 6.269, 19.297], [3.202, 4.495, 22.53], [5.62, 2.745, 19.309], [0.484, 1.0, 22.721], [6.062, 6.251, 24.53], [4.376, 9.723, 20.838], [0.47, 9.836, 13.426], [8.819, 0.939, 16.068], [8.98, 2.003, 9.956], [5.723, 1.582, 14.473], [6.552, 9.871, 12.667], [3.238, 7.445, 16.129], [0.765, 0.992, 11.31], [7.949, 5.374, 16.218], [1.952, 5.293, 11.322], [3.825, 0.41, 11.215], [7.104, 6.238, 20.686], [0.816, 3.865, 14.662]]}, "run_times": ["melt and quench of 2 cells with the learned potential PET-MAD, 64 runs (156 atoms): 2,062 to 5,764 s each on 4 vCPUs (AMD EPYC, Intel Xeon).", "r²SCAN relaxation, 125 runs (156 atoms): 145 to 1,074 s each on 16 vCPUs (AMD EPYC, Intel Xeon).", "HSE06 single point, 4 runs (156 atoms): 440 to 993 s each on 16 vCPUs (AMD EPYC, Intel Xeon)."]}